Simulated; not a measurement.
{"formula": "ZrO2", "space_group": "I4_1/amd", "property": "band gap", "method": {"name": "HSE06, without phonons or spin–orbit coupling, but for the values that name the coupling", "program": "dft", "known_error": "In our tests on crystals other than halides to which it gave 4 to 6 eV, HSE06 missed 14 measured band gaps by 0.4 eV on average, nearly always too narrow, and 28 edges of absorption by as much, either way."}, "notes": ["HSE06's band edges were sought on its k-mesh, at points where the ground state's bands lie at or near their edges, and where its own levels pointed to a narrower gap. So a place that symmetry doesn't fix is usually taken from those bands, and is only rough.", "Coordinates of k are in the reciprocal axes of the conventional cell."], "structure": {"origin_choice": 2, "cell": {"a": 4.014, "c": 10.695}, "sites": [["Zr", "4a", 0, 0.75, 0.125], ["O", "8e", 0, 0.25, 0.0764]], "relaxed_in": "r²SCAN", "starting_structure": "a calculated one from the Alexandria database"}, "values": {"band_gap_eV": 5.55, "gap_type": "indirect", "valence_top_at": "zone-boundary point k = (0, 0, 1)", "conduction_bottom_at": "Γ", "least_direct_gap_eV": 5.78, "least_direct_gap_at": "near k = (0, 0, 0.41)", "band_gap_with_spin_orbit_eV": 5.55}, "measured": ["Measured on ZrO2 (P21/c): band gap 5.3 eV.", "Measured on ZrO2 (phase not stated): band gap 5.8 eV (gate oxide).", "Measured on ZrO2 (phase not stated): band gap 5.7 eV (approximate).", "Measured on ZrO2 (monoclinic, P21/c): smallest direct gap 5.3 eV (electron energy loss spectroscopy)."], "ground_state": {"method": "r²SCAN", "program": "dft", "energy_above_hull_meV_per_atom": 48, "band_gap_eV": 4.49, "magnetic_order": "none"}, "notes_on_the_results": {"notes": ["Spin–orbit coupling doesn't change the gap in r²SCAN on this structure, and so is taken not to change HSE06's.", "The remaining notes are on the crystal's structure and ground state.", "The crystal lies 48 meV per atom above another structure of this formula, a measured one (COD 2300296) in space group P2_1/c."]}, "run_times": {"this_property": ["HSE06 single point with band energies (6 atoms, 75 k-points, bands at 7 k-points): 6 s on 16 vCPUs (Intel Xeon).", "r²SCAN+SOC single point with band energies (6 atoms, 128 k-points, with a search for the band edges over many further k-points): 2 s on 16 vCPUs (AMD EPYC).", "Together these used 2.1 vCPU-minutes.", "Of these, the runs added for a study of the band edges with spin–orbit coupling (methods run: r²SCAN+SOC) used 32 vCPU-seconds.", "A calculation may also rest on runs that weren't added for it."]}}